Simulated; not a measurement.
{"formula": "BiInO3", "space_group": "Pna2_1", "property": "point defect", "of": {"defect": "Bi on In's site"}, "method": {"name": "DD-RSH-CAM supercell at one k-point, with the atoms held where r²SCAN left them after a search in PBEsol, and corrected for its size", "program": "VASP 6.6.1, with our DFT code for the band gap and the permittivities, and pydefect 0.10.1 for the correction", "known_error": "This sort of defect wasn't checked systematically, but donors' levels deeper than 0.1 eV were 0.4 eV from measured ones on average, and anion vacancies' 0.2 eV."}, "notes": ["Charges from +2 to 0 were calculated, in a supercell of 80 atoms whose images lie 11.2 Å apart. There, at one mean-value k-point, away from Γ, VASP relaxed nine defect structures with PBEsol, and then, with r²SCAN, the best at each charge that the defect held. A relaxation stops, often at its first step in the second functional, once it is predicted to gain under 4 meV more in the first or 8 meV in the second, and that gain is counted. One that runs out of steps may have up to 50 meV left. The size correction (after Kumagai and Oba) uses a static permittivity of 18 to 79 by axis.", "Only the nearest neighbours are listed, so longer bonds may be left out.", "In our tests on nine oxides of Zn, Cd or main-group metals, DD-RSH-CAM's gap was always wider than the measured one, by 0.7 eV on average. So this gap may be too wide, and levels may lie nearer one edge or both than is given.", "The remaining notes are on the crystal's structure and ground state.", "With spin–orbit coupling a gap in r²SCAN is usually too narrow, so it needn't be nearer the real one than the gap without."], "caution": "Some of these results are doubtful; see the notes after them.", "values": {"host_band_gap_eV": 4.8, "stable_charges": [2, 0], "further_charges_may_be_stable": true, "transition_levels": [{"charges": "+2/0", "above_valence_band_eV": 1.71, "below_conduction_band_eV": 3.09}]}, "structure": {"cell": {"a": 5.965, "b": 5.624, "c": 8.436}, "sites": [["Bi", "4a", 0.062, 0.0049, 0], ["In", "4a", 0.0023, 0.5023, 0.2208], ["O", "4a", 0.0457, 0.611, 0.4619], ["O", "4a", 0.1671, 0.163, 0.2254], ["O", "4a", 0.2045, 0.197, 0.6427]], "relaxed_in": "r²SCAN", "starting_structure": "a calculated one from the Materials Project"}, "ground_state": {"method": "r²SCAN", "program": "our DFT code", "energy_above_hull_meV_per_atom": 29, "magnetic_order": "none"}, "notes_on_the_results": {"notes": ["VASP then ran DD-RSH-CAM on three of the defect's structures and on the perfect cell, with the atoms held. Those are the states that were stable in r²SCAN or might become so, and the hybrid hasn't tested any other charge. The valence-band top is the perfect cell's highest level, moved by r²SCAN's step from its k-point to the true top, and the gap of 4.8 eV is DD-RSH-CAM's by our DFT code. These values leave out spin–orbit coupling, which narrows the ground state's gap by 0.41 eV. DD-RSH-CAM's share of exact exchange falls from 100% at short range to 18% at long range, which is the inverse of the crystal's electronic permittivity, and is half way between at 0.4 Å.", "As the Fermi level rises through the gap, the defect's charge goes from +2 to 0. (+2/0) lies 1.71 eV above the valence-band top and 3.09 eV below the conduction-band bottom. It takes more than one electron at once (negative U), and there the charge +1 lies 0.20 eV higher. No negative state was found to be stable in the gap.", "Counting from the valence-band top, the study from r²SCAN's energies, in HSE06's gap of 4.2 eV, has (+2/0) at 1.34 eV. That puts (+2/0) 2.83 eV below HSE06's conduction-band bottom.", "At a charge of +2, it has 6 O at 2.11 to 2.20 Å, where In had 6 O at 2.14 to 2.29 Å. At a charge of 0, it has 6 O at 2.29 to 2.39 Å, where In had 6 O at 2.14 to 2.29 Å.", "No run was made at a negative charge, since the search stops where PBEsol shows no level of the defect's own for more electrons, so such a state isn't ruled out.", "The remaining notes are on the crystal's structure and ground state.", "Without spin–orbit coupling, a wide gap in r²SCAN of an oxide of Bi is typically within about 10% of the measured edge of absorption."]}, "run_times": {"this_property": ["Our DFT code, r²SCAN DFPT permittivity and Born charges with their ground state (20 atoms, 36 k-points, further k-points of its own for the field's response): 14 s on 16 vCPUs (AMD EPYC).", "Our DFT code, RPA@r²SCAN dielectric matrix at one q-point with its ground state (20 atoms, 2 k-points, 1,181 empty bands, 150 eV screening cutoff): 26 s on 16 vCPUs (AMD EPYC).", "Our DFT code, DD-RSH-CAM single point (20 atoms, 24 k-points): 61 s on 16 vCPUs (AMD EPYC).", "Our DFT code, DD-RSH-CAM's screened stand-in single point with band energies (20 atoms, 24 k-points, bands at 7 k-points): 2.5 min on 16 vCPUs (AMD EPYC).", "Our DFT code, r²SCAN single point (20 atoms, 36 k-points): 16 s on 4 vCPUs (AMD EPYC).", "Our DFT code, HSE06 single point with band energies (20 atoms, 24 k-points, bands at 7 k-points): 2.0 min on 16 vCPUs (AMD EPYC).", "Our DFT code, r²SCAN single point with band energies (20 atoms, 64 k-points, bands at 4 k-points): 19 s on 4 vCPUs (AMD EPYC).", "Our DFT code, r²SCAN DFPT Γ-point phonons, permittivity and Born charges with their ground state (20 atoms, 36 k-points, further k-points of its own for the field's response): 62 s on 16 vCPUs (AMD EPYC).", "pydefect, finite-size charge corrections, 8 runs: 2 to 3 s each on 4 vCPUs (AMD EPYC), summing to 18 s.", "Its runs, timed or not, include those on the perfect crystal, and the semilocal search for the defect's structures."]}}